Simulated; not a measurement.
{"formula": "Hf3Cu4Si4", "space_group": "Immm", "property": "optical response and colour of a metal", "method": {"name": "r²SCAN", "program": "dft", "known_error": "In our tests on 21 metals, its reflectance near 633 nm missed the measured one by 4 percentage points in the median, but by 19 to 28 in copper, TiN and AuAl₂, and in an earlier test by 38 in VN."}, "notes": ["The spectrum is that of independent particles, without local fields or spin–orbit coupling. The free electrons' damping isn't calculated, but taken as 0.1 eV. The transitions between bands are smeared by 0.1 eV, and their lifetimes, which would smooth peaks and dips, are left out.", "A reflectance is a flat surface's at normal incidence, and the colour is that of its mirror reflection in daylight. They and ε are means over polarisations. The film is free-standing and has that mean ε, and the sunlight is AM1.5G. The sphere is far smaller than the wavelength, and a value for a range is a mean over photon energy.", "r²SCAN puts the filled d bands of Cu too high, so any transitions from them begin too low, in a true metal by some tenths of an eV.", "The lowest plasmon is taken as the first energy at which ε₁ rises through zero with an ε₂ under 2, or under 5 if that zero is sharp. The strongest peak of energy loss can lie far higher. Over 8 eV ε₁ often grazes zero, so the plasmon can be many eV wide, and another zero could have counted. Its energy hasn't been tested against measurement.", "The remaining notes are on the crystal's structure and ground state.", "A crystal with this formula and space group has been made, but this one began from another, predicted structure, and needn't have the same arrangement of atoms."], "caution": "The crystal's structure or ground state is in some doubt; see the notes after the results.", "values": {"unscreened_plasma_energy_of_free_electrons_eV": 3.92, "least_unscreened_plasma_energy_over_polarisations_eV": 3.75, "polarisation_of_plasmon_and_onset": "none, as they are those of the mean ε", "lowest_plasmon_eV": 18.24, "interband_onset_eV": null, "reflectance_percent": {"450 nm": 45, "550 nm": 49, "633 nm": 50, "650 nm": 50}, "permittivity_at_633_nm": {"ε1": 4.9, "ε2": 20}, "interband_ε2": {"0.5 eV": 57, "0.75 eV": 24, "1 eV": 20, "1.25 eV": 18, "1.5 eV": 18, "2 eV": 19, "3 eV": 14, "5 eV": 11}, "colour_CIELAB": {"L*": 75, "a*": -1, "b*": 4, "C*": 4}, "sunlight_absorbed_by_an_opaque_piece_percent": 48, "daylight_through_a_10_nm_film_percent": 25, "width_of_hyperbolic_range_eV": 0.0, "absorption_of_a_small_sphere_in_water_um2_per_um3": {"400 to 700 nm": 14, "700 to 1350 nm": 6.3}, "mean_interband_ε2_from_800_to_2500_nm": 24}, "structure": {"cell": {"a": 3.641, "b": 3.814, "c": 23.478}, "sites": [["Hf", "2a", 0, 0, 0], ["Hf", "4j", 0.5, 0, 0.3554], ["Cu", "4i", 0, 0, 0.2518], ["Cu", "4j", 0.5, 0, 0.0952], ["Si", "4i", 0, 0, 0.4511], ["Si", "4j", 0.5, 0, 0.1892]], "relaxed_in": "r²SCAN", "starting_structure": "a calculated one from the Alexandria database"}, "ground_state": {"method": "r²SCAN", "program": "dft", "energy_above_hull_meV_per_atom": 14, "magnetic_order": "none"}, "notes_on_the_results": {"notes": ["The free electrons' plasma energy is 3.92 eV (3.7 along a, 4.0 along b and 4.0 along c). The mean ε₁ first rises through zero at 1.12 eV, but with an ε₂ of 19 that is too damped to count as a plasmon. The lowest zero that is sharp, or has little loss, is the plasmon at 18.24 eV.", "The mean ε₂ of the transitions between bands is already over 1 at 0.3 eV, the lowest energy that is looked at, so no onset is given. A clear window, in which it stays under 1 just above the plasmon, is looked for only where the plasmon lies under 5 eV.", "At 633 nm, depending on the polarisation, it reflects 49% along a, 53% along b and 48% along c, a contrast of 5 points.", "The absorption of a small sphere of it in water has no strong, clear peak between 0.5 and 5 eV, but rises to 46 μm² per μm³ by 5 eV. The sphere's plasmon needs ε₁ near −3.5 and a small ε₂.", "From 3.37 eV to 5.17 eV, ε₁ is negative for one polarisation and positive for another, and that is the widest of several such stretches. But to count as hyperbolic it has to be larger in size than ε₂ in both, and no such range is 0.05 eV wide. Within that stretch it comes nearest at 3.80 eV, where ε is −2.1 + 13i along a, 3.7 + 14i along b and 4.9 + 14i along c.", "The remaining notes are on the crystal's structure and ground state.", "Another structure of this formula, one from the Materials Project in space group Immm too but with its atoms arranged differently, lies 11 meV per atom below the crystal."]}, "run_times": {"this_property": ["r²SCAN single point with independent-particle optics (11 atoms, 400 k-points, 100-point k-mesh for the optics, 152 bands, k·p interpolation between the k-points): 2.4 min on 4 vCPUs (Intel Xeon)."]}}